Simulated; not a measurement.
{"formula": "NaInGeSe4", "space_group": "I-4", "property": "effective masses", "method": {"name": "r²SCAN+rVV10 without spin–orbit coupling or phonons, as the bare bands' conductivity masses, averaged over each edge's carriers at 300 K", "program": "The DFT code and BoltzTraP2 26.3.1", "known_error": "In our tests against HSE06 with spin–orbit coupling, r²SCAN's mean masses were 8% off for the electrons of 12 semiconductors and 13% off for the holes of nine, which were mostly too light."}, "notes": ["A carrier's mass is the harmonic mean over directions.", "The distance to the next band is the least at one k-point, among the states within 0.1 eV of the edge.", "Spin–orbit coupling on its heavy atoms can change the masses markedly.", "The remaining notes are on the crystal's structure and ground state.", "The gap in r²SCAN+rVV10 is typically 20 to 30% too narrow, by our tests."], "values": {"electron_mass_mₑ": 0.29, "electron_masses_by_direction_mₑ": {"in the ab plane": 0.26, "along c": 0.34}, "electron_density_of_states_mass_mₑ": 0.29, "effective_density_of_conduction_states_at_300_K_per_cm3": 3.9e+18, "conduction_bottom_at": "Γ", "distance_to_the_next_conduction_band_eV": 1.08, "hole_mass_mₑ": 1.6, "hole_masses_by_direction_mₑ": {"in the ab plane": 1.7, "along c": 1.5}, "hole_density_of_states_mass_mₑ": 2.9, "effective_density_of_valence_states_at_300_K_per_cm3": 1.3e+20, "valence_top_at": "Γ", "distance_to_the_next_valence_band_eV": 0.14}, "structure": {"cell": {"a": 6.49, "c": 9.147}, "sites": [["Na", "2a", 0, 0, 0], ["In", "2c", 0, 0.5, 0.25], ["Ge", "2b", 0, 0, 0.5], ["Se", "8g", 0.2025, 0.2245, 0.6429]], "relaxed_in": "r²SCAN+rVV10", "starting_structure": "a calculated one, made by putting other elements into a structure from the Materials Project or the Crystallography Open Database and relaxing it with the learned potential PET-OMat"}, "ground_state": {"method": "r²SCAN+rVV10", "program": "dft", "energy_above_hull_meV_per_atom": 14, "magnetic_order": "none"}, "run_times": {"this_property": ["r²SCAN+rVV10 single point with band energies, 6 runs (7 atoms, 4×4×4 k-mesh): from 22 s (bands at 261 k-points) to 80 s (bands at 75 k-points) on 4 vCPUs, summing to 5.3 min.", "BoltzTraP2, band interpolation and Boltzmann transport (7 atoms, 4 bands, 647 irreducible k-points): 26 s on 4 vCPUs (Intel Xeon).", "Together these used 23 vCPU-minutes."]}}